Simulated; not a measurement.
{"step": "MoCp2Cl2* → MoCpCl2* + (Cp)*", "covered_by": "Al*, 25 in the cell, or 14.3 a nm²", "abbreviations": {"Cp": "cyclopentadienyl, C5H5"}, "face": "Mo(110)", "about": "Part of a network of reactions for the thermal atomic layer deposition of Mo on itself. The slab was cut from the crystal at rev-vdW-DF2's lattice (a = 3.149 Å), and is 6.7 Å thick, with its lowest 50% of atoms held. In rev-vdW-DF2's tests of this slab with Cl, CO and an adatom, a finer k-mesh than the energies' moved an energy of adsorption by up to 0.03 eV (1.5%), a wider cell (where the site was the same) by 0.02 eV (0.8%), and more held layers by 0.02 eV (0.9%), where the percentages are of those energies' mean size. ", "method": "Plane-wave PAW DFT in our DFT code. rev-vdW-DF2 made the structures and vibrations, from starts that learned potentials proposed, and r²SCAN+rVV10, optB88-vdW and RPBE are single points on those structures. optB88-vdW is close kin to rev-vdW-DF2, so their agreement shows little. RPBE has no dispersion, so it binds large fragments too weakly, to the slab and to each other. A star marks what is adsorbed. Energies are electronic, with no zero-point energy unless they say so. PET-MAD ran with D3 dispersion. The slab is Mo100, with its lowest 50 atoms held, in a cell of 1.75 nm² by 30 Å, with a dipole correction. Its k-mesh is 2×2 shifted for structures and 3×3 for energies, which are extrapolated from a Gaussian smearing of 0.2 eV. Each energy had a search for lower electronic states. rev-vdW-DF2's also tested for a magnet, and the other methods have spin only where it found one. In a bond or a structure the slab's atoms are marked (s) and the layer's (l), and z is from the slab's highest atom under the layer alone. Atoms count as bonded within 1.22 times the sum of their covalent radii plus 0.1 Å, and hollows of different stacking aren't told apart. Wavenumbers are with the slab held still, so by the reduced mass the stretch of a bond to one of its atoms is too low, by up to about half where that atom is much the lighter. The layer is held still too, so the stretch of a heavy atom's bond to one of its light atoms can be several times too low. The layer serves as the surface. Its atoms stay near their places in the lowest arrangement found in which all touch the slab, and none of the slab's moves by over about 1.8 Å. Each energy is taken against that layer alone. Whatever the equation names is added to the whole layer. Whether such a layer would form, or last at a process's temperature, isn't tested here. Each reactant and product is at its lowest found, in a cell of its own with the whole layer. But MoCp2Cl2* was sought by landing the free molecule, so a lower form may lie behind a barrier. A path may pass through such a form, and the values still count from the given one.", "the_layer_alone_in_rev-vdW-DF2": {"copies_by_their_bonds": {"Al to 3 Mo": 25}, "contacts_of_bonding_length_between_copies": {"Al–Al": 75}}, "search": "The learned potential PET-MAD began 32 scans, and refined the lowest. DFT tried 2 of its lowest paths, and a lower one may exist. Moves between sites are taken to be faster than the step.", "known_errors": ["Against 15 barriers of small molecules on Ru, Rh, Ir and NiAl, derived from measurements (three are those of functionals that match molecular beams, one of them RPBE), the mean absolute error was 0.41 eV (46% of the mean size) in rev-vdW-DF2, 0.50 (55%) in r²SCAN+rVV10, 0.35 (39%) in optB88-vdW and 0.16 (18%) in RPBE. On average rev-vdW-DF2 put the 7 from the gas 0.56 eV (77%) too low, the 5 splittings on the surface 0.29 eV (31%) too low and the 3 recombinations 0.28 eV (22%) too high. In rev-vdW-DF2, 29 differences between them of over 0.2 eV (0.87 on average) were 58% off, and 86% had the right sign. So rev-vdW-DF2 missed our pass mark (0.2 eV and 25%, with differences under 50% off and 85% right in sign). RPBE met it. Trends between faces are barely tested. No measured case had a halogen, a precursor or a large ligand, or was on Mo or a silicide.", "In all 26 whole reactions that were checked against tabulated enthalpies (of metal halides, carbonyls and RuO₄), all four methods put the way from the gaseous precursor to the film too far uphill, by a mean 1.6 to 1.9 eV a molecule (47% to 57% of the mean size). Their spread doesn't show this error, and how it's shared among the steps is unknown.", "That check is of clean faces. Among spectators only two values were checked, water's binding among O on Ru and CO's barrier to burning among O on Rh (with 0.44 of a layer, against the measured 0.5), and the mean absolute error was 0.18 eV (20% of the mean size) in rev-vdW-DF2, 0.33 (37%) in r²SCAN+rVV10, 0.18 (21%) in optB88-vdW and 0.27 (30%) in RPBE. These are too few for a pass.", "A lower arrangement may exist. A fragment that is no step's reactant has seldom had such a start.", "Of 161 random states and tops on covered faces, a search twice as long from another seed found one lower by over 0.1 eV for 29 (18%), by 1.12 eV at most, and only a higher one for 25. It found one for 1 of the 2 that had none.", "In 14 random cases with no spin in the narrower cells, VASP's r²SCAN+rVV10 gave the saddles' heights over their two ends within 0.008 eV of this program's on average (1.0% of their mean size), and 0.04 eV at worst."], "outcome": "On the lowest proposed path DFT couldn't converge this step's saddle, so the barrier is only an estimate, which may be too high or too low. The top is no stationary point: DFT relaxed it with its reacting coordinates held where PET-MAD's path was highest, and with springs on any other bond within the adsorbate that was about to part. ", "in_rev-vdW-DF2": {"apart": {"MoCp2Cl2*": "Cl to 1 Al (×2)"}, "at_the_top": {"bonds_to_the_slab_Å": {"Mo1–Al(l)": [3.23], "Cl22–Al(l)": [2.34], "Cl23–Al(l)": [2.32]}, "own_bonds_Å": {"C2–C4": 1.38, "C4–C6": 1.44, "C6–C8": 1.38, "Mo1–C10": 2.35, "C2–C10": 1.47, "C8–C10": 1.47, "Mo1–C12": 2.32, "Mo1–C14": 2.3, "C12–C14": 1.42, "Mo1–C16": 2.24, "C14–C16": 1.43, "Mo1–C18": 2.31, "C16–C18": 1.42, "Mo1–C20": 2.34, "C12–C20": 1.43, "C18–C20": 1.42, "Mo1–Cl22": 2.47, "Mo1–Cl23": 2.45}, "bader_charge_e": -1.01, "bader_charges_e": {"Mo1": 1.23, "C2": -0.08, "C4": -0.04, "C6": -0.05, "C8": -0.07, "C10": -0.23, "C12": -0.13, "C14": -0.13, "C16": -0.12, "C18": -0.13, "C20": -0.13, "Cl22": -0.78, "Cl23": -0.77}, "work_function_eV": {"the_layer_alone": 4.58, "with_it": 4.21}, "moment_of_the_cell_μB": 1.81, "wavenumbers_cm-1": "33 35 41 47 52 67 84 91 106 113 133 157 177 196 212 242 259 266 307 348 371 563 567 582 603 698 714 780 783 789 806 808 810 818 827 858 876 884 906 971 989 1001 1004 1032 1043 1055 1079 1108 1113 1228 1244 1284 1349 1357 1371 1398 1404 1413 1495 2997 3101 3112 3112 3121 3124 3131 3135 3146 3158", "structure_Å": "Mo1 0.00 0.00 5.52; C2 2.07 -0.26 7.74; H3 1.63 0.38 8.50; C4 3.40 -0.28 7.40; H5 4.16 0.40 7.78; C6 3.62 -1.33 6.45; H7 4.58 -1.59 6.00; C8 2.41 -1.95 6.20; H9 2.26 -2.82 5.56; C10 1.36 -1.27 6.96; H11 0.60 -1.90 7.44; C12 -1.12 1.99 5.92; H13 -0.93 2.89 5.32; C14 -0.41 1.62 7.09; H15 0.40 2.18 7.56; C16 -0.94 0.36 7.52; H17 -0.63 -0.18 8.41; C18 -2.01 0.00 6.66; H19 -2.62 -0.90 6.73; C20 -2.11 1.00 5.65; H21 -2.83 1.02 4.84; Cl22 -0.33 -2.21 4.46; Cl23 2.06 0.84 4.48; Al(l) -0.70 0.49 2.40; Al(l) 0.29 -2.19 2.20; Al(l) 2.14 0.43 2.21"}}, "notes": ["MoCp2Cl2* is bound differently on the clean face (Mo to 1 Mo; C to 2 Mo (×2); C to 1 Mo (×3); H to 1 Mo; Cl to 2 Mo; Cl to 1 Mo), so the two faces' values are of unlike states.", "MoCp2Cl2* is taken as it lands from the gas, with no full bond from its Mo to the slab. A form with one may be much lower, and may be the one in which it lands on another face.", "The clean face's top is no saddle."], "doubts": ["Some of these results are doubtful; see the notes after them."], "notes_on_the_results": {"doubts": ["In rev-vdW-DF2 1 of 5 starts of MoCp2Cl2* on the clean face didn't stay as they were. The lowest of those became Mo(cyclo[CCHCHCHCH])CpCl* + Cl* + H*, 3.15 eV below the given state, which may be short-lived.", "On PET-MAD 28 of 64 starts of MoCp2Cl2* on the clean face broke up, so it may split as it lands. Its state is only the lowest that stayed whole."]}, "run_times": ["a search for a fragment's layers with the learned potential PET-MAD (129 atoms): 884 s on 16 vCPUs (AMD EPYC).", "anneals by molecular dynamics, and relaxations with a learned potential, and not DFT (125 atoms): 42 s on one shared H100.", "relaxations with a learned potential, and not DFT (125 atoms): 1 s on one shared H100.", "rev-vdW-DF2 relaxation of a slab in our DFT code (125 atoms): 83 s on 16 vCPUs (AMD EPYC).", "rev-vdW-DF2 single point on a slab in our DFT code, with a search for lower electronic states, 2 runs (125 atoms): 73 to 883 s each on 16 vCPUs (AMD EPYC, Intel Xeon).", "a search for a fragment's poses with the learned potential PET-MAD (148 atoms): 1,071 s on 16 vCPUs (AMD EPYC).", "a search for a step's saddles with the learned potential PET-MAD (148 atoms): 3,333 s on 16 vCPUs (AMD EPYC).", "a run of our DFT code that needed more memory, 2 runs (125 to 148 atoms): 418 to 10,966 s each on 16 vCPUs (Intel Xeon).", "rev-vdW-DF2 search for a saddle and its ends in our DFT code, with the learned potential PET-MAD choosing the steps (148 atoms): 9,580 s on 32 vCPUs (AMD EPYC).", "rev-vdW-DF2 single point on a slab in our DFT code, with a search for lower electronic states, 2 runs (125 to 148 atoms): 298 to 373 s each on 32 vCPUs (AMD EPYC).", "r²SCAN+rVV10 single point on a slab in our DFT code, with a search for lower electronic states (125 atoms): 410 s on 16 vCPUs (AMD EPYC).", "optB88-vdW single point on a slab in our DFT code, with a search for lower electronic states (125 atoms): 104 s on 16 vCPUs (AMD EPYC).", "RPBE single point on a slab in our DFT code, with a search for lower electronic states (125 atoms): 164 s on 16 vCPUs (Intel Xeon).", "r²SCAN+rVV10 single point on a slab in our DFT code, with a search for lower electronic states (148 atoms): 486 s on 32 vCPUs (AMD EPYC).", "optB88-vdW single point on a slab in our DFT code, with a search for lower electronic states (148 atoms): 468 s on 32 vCPUs (Intel Xeon).", "RPBE single point on a slab in our DFT code, with a search for lower electronic states (148 atoms): 260 s on 32 vCPUs (AMD EPYC).", "rev-vdW-DF2 force constants of an adsorbate by finite differences in our DFT code, 4 runs (148 atoms): 4,536 to 12,143 s each on 16 vCPUs (Intel Xeon)."]}